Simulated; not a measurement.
{"formula": "Ag2CdGeTe2Se2", "space_group": "C2", "property": "point defect", "of": {"defect": "Mn on Ge's site"}, "method": {"name": "r²SCAN+rVV10 supercell at one k-point, searched from several starting structures in PBEsol, corrected for its size, and set against HSE06's band edges", "program": "VASP 6.6.1, with our DFT code for the band edges and the permittivity, and pydefect 0.10.1 for the correction", "known_error": "Twenty-nine levels of Ti to Cu, nearly all in tetrahedral semiconductors, were 0.2 eV from measured ones on average, but both in gaps of over 3.5 eV were 0.8 too high; formation energies were 0.5 eV off for Schottky and Frenkel pairs, nearly all in halides, and a like calculation of neutral oxygen vacancies was 0.8 eV off."}, "notes": ["Where Mn has a partly filled d or f shell, its levels are less sure, since r²SCAN misplaces such a shell.", "The remaining notes are on the crystal's structure and ground state.", "The ground state's two gaps alone don't show whether spin–orbit coupling has inverted the bands.", "r²SCAN+rVV10 puts Cu's and Ag's filled d levels too high, so such a compound's gap is typically 0.6 to 1.1 eV too narrow, and can close.", "With spin–orbit coupling a gap in r²SCAN+rVV10 is usually too narrow, unless the bands are inverted, so it needn't be nearer the real one than the gap without."], "caution": "Some of these results are doubtful; see the notes after them.", "values": {"host_band_gap_eV": 0.8, "stable_charges": [1, -1], "further_charges_may_be_stable": true, "transition_levels": [{"charges": "+1/-1", "above_valence_band_eV": null, "below_conduction_band_eV": null}], "formation_energy_with_fermi_level_at_valence_band_top_eV": {"+1": null, "0": 1.37, "-1": 1.6, "-2": 2.51}, "formation_energy_with_fermi_level_in_mid_gap_eV": 1.2, "growth_for_these_energies": {"favours_the_defect": "most", "chemical_potentials_from_elements_at_0_K_eV": {"Mn": -1.45, "Ge": -0.14}, "in_equilibrium_with": ["the phases into which the crystal would decompose, in its place", "elemental Te", "solid GeTe from Alexandria", "solid Cd₂GeSe₄ (structure by analogy)", "solid CdSe from the Materials Project", "solid MnSe from the Materials Project"]}, "unpaired_electrons": {"+1": 2, "-1": 4}}, "structure": {"cell": {"a": 13.625, "b": 6.096, "c": 6.067, "beta": 115.02}, "sites": [["Ag", "4c", 0.2481, 0, 0.2837], ["Cd", "2a", 0, 0.5347, 0], ["Ge", "2b", 0, 0.0522, 0.5], ["Te", "4c", 0.1307, 0.7986, 0.8459], ["Se", "4c", 0.114, 0.2608, 0.3693]], "relaxed_in": "r²SCAN+rVV10", "starting_structure": "a calculated one from the Open Quantum Materials Database"}, "ground_state": {"method": "r²SCAN+rVV10", "program": "our DFT code", "energy_above_hull_meV_per_atom": 34, "magnetic_order": "none"}, "notes_on_the_results": {"notes": ["Charges from +3 to −3 were calculated, in a supercell of 48 atoms whose images lie 11.5 Å apart. There, at one mean-value k-point, away from Γ, VASP relaxed 39 defect structures with PBEsol, and then, with r²SCAN+rVV10, the best at each charge that the defect held. A relaxation stops, often at its first step in the second functional, once it is predicted to gain under 4 meV more in the first or 8 meV in the second, and that gain is counted. One that runs out of steps may have up to 50 meV left. The size correction (after Kumagai and Oba) uses a static permittivity of 11.1 to 12.1 by axis, from our DFT code's perturbation theory with r²SCAN. That functional gives this crystal a direct gap of only 0.35 eV, so the permittivity is a rough one, from a coarse k-mesh that avoids the points of high symmetry.", "Aligned by the mean electrostatic potential, HSE06's valence-band top lies 0.31 eV below r²SCAN+rVV10's, and its conduction-band bottom 0.18 eV above r²SCAN+rVV10's, whose gap is 0.31 eV with the supercell's settings. These values leave out spin–orbit coupling, which narrows the ground state's gap by 0.11 eV. Unless it is said below, a deep level stays put while those edges move, so its depth changes by that edge's shift.", "At a charge of +1 the hole has a wide orbital made of the band's own states, so that hole's energy is counted from the valence-band top, and moves with it from r²SCAN to HSE06.", "At a charge of +1, with two unpaired electrons and 70% of the atoms' spin on one Mn, it has 2 Se at 2.40 Å and 2 Te at 2.65 Å, where Ge had 2 Se at 2.39 Å and 2 Te at 2.61 Å. At a charge of −1, with four unpaired electrons and 91% of the atoms' spin on one Mn, it has 2 Se at 2.42 Å and 2 Te at 2.70 Å, where Ge had 2 Se at 2.39 Å and 2 Te at 2.61 Å.", "These energies put the crystal 34 meV per atom above its competing phases of other formulas, so it is taken as level with them, which narrows the chemical potentials' range or fixes them.", "At a charge of +1 the defect can capture an electron from the conduction-band bottom, which frees 0.54 eV. Its luminescence isn't settled, since its level (+1/0) turns on whether one of its orbitals moves with a band edge, which is in doubt, so these numbers are only for information. The atoms then move, by 2.6 amu^½ Å in mass-weighted distance, and give 0.06 eV to phonons, so the emission peaks at 0.48 eV. Of that relaxation, 0.04 eV is the correction for the cell's size, mostly for the ions' polarisation beyond it. The motion and its forces are only those within the cell. They relax too little within the cell for the phonons' energy to be told from noise, but by a classical estimate the band is 0.13 eV wide at half its height at 300 K. As it came, that energy is 13 meV, for a Huang–Rhys factor of 5.0, which is only for information. The two states' parabolas cross 0.92 eV up, which is the classical barrier to capture without light. Any error in HSE06's gap passes into these energies. This capture is at the level (+1/0), 0.25 eV above the valence-band top and 0.54 eV below the conduction-band bottom. That isn't among the levels above, since the state at a charge of 0 misses being stable by 0.01 eV where it comes nearest. In that state, with three unpaired electrons and 79% of the atoms' spin on one Mn, it has 2 Se at 2.39 Å and 2 Te at 2.66 Å, where Ge had 2 Se at 2.39 Å and 2 Te at 2.61 Å.", "These numbers aren't settled, and are only for information. With the Fermi level at the valence-band top, the formation energy came out at 2.76 eV at a charge of +3 and 1.11 eV at +1. Counted from the valence-band top, the runs put the level (+1/−1) at 0.24 eV.", "With the Fermi level at the valence-band top, the formation energy is 7.16 eV at a charge of −3. By these runs that charge is never stable, and in a larger cell the defect may not keep it.", "Elemental Mn is taken as antiferromagnetic, body-centred cubic δ-Mn. That came out below α-Mn, the real form at room temperature, in the collinear magnetic orders that we calculated.", "The energy at a charge of +1 and the levels beside it aren't settled, since they turn on whether one of its orbitals shifts with a band edge from r²SCAN to HSE06. Only the nearest neighbours are listed, so longer bonds may be left out."]}, "run_times": {"this_property": ["Our DFT code, r²SCAN single point, 2 runs (8 atoms): 8 s (48 k-points) and 28 s (180 k-points) on 4 vCPUs (Intel Xeon 6975P-C).", "Our DFT code, r²SCAN single point with band energies, 2 runs (8 atoms, 96 k-points): 15 s (bands at 5 k-points) and 68 s (bands at 185 k-points) on 4 vCPUs (Intel Xeon 6975P-C).", "Our DFT code, HSE06 single point with band energies (8 atoms, 75 k-points, bands at 2 k-points): 2.5 min on 16 vCPUs (AMD EPYC).", "Our DFT code, HSE06 single point (8 atoms, 75 k-points): 2.0 min on 16 vCPUs (AMD EPYC).", "Our DFT code, r²SCAN single point with band energies (8 atoms, 75 k-points, bands at 4 k-points): 16 s on 4 vCPUs (AMD EPYC).", "Our DFT code, r²SCAN DFPT permittivity and Born charges with their ground state (8 atoms, 32 k-points): 2.2 min on 16 vCPUs (AMD EPYC).", "Our DFT code, r²SCAN DFPT Γ-point phonons with their ground state (8 atoms, 32 k-points): 26 s on 16 vCPUs (AMD EPYC).", "pydefect, finite-size charge corrections, 43 runs: 2 to 3 s each on 4 vCPUs, summing to 1.8 min.", "Its runs, timed or not, include those on the perfect crystal, and any on an element, but not those behind its hull of competing phases."]}}